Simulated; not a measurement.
{"material": "amorphous SiO₂/largely crystalline HfO₂ with an oxide layer of 50% B and 50% Pa, at 3.6×10¹⁴ cations/cm²", "family": "thinner and thicker dipole layers between amorphous silica and largely crystalline hafnia", "design": {"dopant": "Pa", "codopant": "B", "share": 50, "cations": 4}, "added_cations_1e14_per_cm2": {"B": 1.81, "Pa": 1.81}, "method": "Learned potentials made this structure. NEP89 quenched the two films, and PET-MAD relaxed them, and then, with every mass set to 25 u, melted the middle of the stack at 5000 K, held it at 3200 K for 4.5 ps, cooled it to 1400 K in 9 ps and then to 100 K, and relaxed it. r²SCAN at 500 eV (PAW, Γ point, dipole correction) then relaxed it for up to 12 steps, towards 0.12 eV/Å. Atoms tagged 0 stayed where the potentials put them, and those tagged 2 moved as one body. The undoped stacks' and crystalline oxides' values were calculated beforehand in the DFT code, with the same PAW files. A threshold shift is the vacuum step of a blank, which is the same stack with a layer of HfO₂, less this stack's. The blank's layer has as many cations as this one. What HSE06 adds to the blank is taken from a blank with eight. No cell was tested for whether bonds still join the silica to the hafnia.", "check_against_measurements": "At this dose the method failed its check. With La, Al and Y, mean shifts from the blank were 0.165 V off, where predicting no shift gives 0.166, though the three came out in the measured order. From the stack with no layer, which wasn't the check's zero, they were 0.05 V off. The measured values were interpolated or scaled from other doses, and the other elements and quantities are unchecked at this one. No measured shift was compared for B. No measured shift was compared for Pa.", "limits": "There is no silicon channel, gate metal or fixed charge, and the layer was put at the interface by hand. The potentials have no explicit long-range electrostatics. PET-MAD's energies favour large dipoles more than r²SCAN's do, so it probably exaggerates differences between layers. The slab's free faces can set its gap. The melt's height is fixed by an assumed volume for each oxide, which the added thickness mostly repeats.", "note": "This is one small glass. Its step scatters from glass to glass by 0.6 to 1.2 V, depending on the layer, so only the mean of many is a prediction. A state's shares are as the DFT code divides it among the atoms, and another division would give other shares.", "zero_of_the_shifts": "The blank only adds HfO₂ to HfO₂, which should shift nothing, yet its vacuum step lies 0.21 ± 0.05 V from that of the stack with no layer, for an unknown cause. So the zero of these shifts is unsure by about that much, and those from the blank were mostly more negative than the measured ones.", "threshold_shift_of_all_cells_V": {"mean": -0.231, "standard_error": 0.065, "cells": 126, "mean_from_the_stack_with_no_layer": -0.014}, "r2SCAN": {"vacuum_step_hafnia_less_silica_eV": -0.869, "slab_gap_eV": 2.442, "highest_filled_state_shares": {"O": 0.95, "Si": 0.0, "Hf": 0.05, "Pa": 0.0, "B": 0.0}, "lowest_empty_state_shares": {"O": 0.08, "Si": 0.0, "Hf": 0.0, "Pa": 0.92, "B": 0.0}, "threshold_shift_V": -1.211, "largest_force_left_eV_per_angstrom": 0.244, "dopants": {"B": {"effective_coordination_number": 2.5, "oxygen_bond_angstrom": 1.314, "share_of_its_oxygens_on_Si": 0.4, "share_of_its_oxygens_on_Hf": 0.4}, "Pa": {"effective_coordination_number": 5.24, "oxygen_bond_angstrom": 2.151, "share_of_its_oxygens_on_Si": 0.45, "share_of_its_oxygens_on_Hf": 0.45}}, "Si_O_Si_bridges": 41, "oxygens_on_one_Si": 15, "O_O_bonds": 0}, "structure_from_the_learned_potentials": {"cell_angstrom": [10.5, 10.5, 28.0], "elements": "O O O O O Si O Si O O O O Si O Si O Si O Si O O O O Si O Si Si Si O Si O O O Si O Si Si O Si Si O O Si O O Si O Si O O O O O O O Si Si O O O O Si O O O O O O Si O O Si O Hf O O O O Hf Hf O O Hf O O Hf O O Hf O Hf O O O O O Hf O Hf O O O O O O O Hf O O O Hf Hf Hf O O Hf O Hf Hf O O O Hf Hf Hf O O O O O O Hf Hf Hf O O Hf O O O O O O Hf Pa O B B O O O O O O Pa O", "tags": "000101110101011001100000000101101110000000101101110011000101111110111101122221211211221121212222121122221221211221121212221111222112111211111212111111111111", "positions_angstrom": [[1.98, 3.914, 8.002], [7.871, 2.614, 8.12], [5.545, 5.747, 6.624], [4.758, 7.968, 10.353], [4.013, 0.08, 6.044], [5.756, 1.661, 12.056], [3.38, 3.956, 10.677], [2.724, 3.87, 12.187], [9.98, 6.447, 5.242], [0.085, 0.069, 12.702], [4.756, 4.007, 8.392], [4.438, 1.015, 12.705], [0.583, 4.335, 8.731], [7.003, 9.353, 10.036], [3.766, 10.304, 13.58], [0.914, 9.46, 8.981], [7.845, 2.907, 6.505], [3.834, 3.726, 13.326], [1.95, 0.052, 9.566], [8.814, 4.104, 5.984], [8.344, 1.584, 5.669], [6.611, 7.559, 8.301], [1.002, 4.284, 5.588], [5.262, 9.753, 6.66], [1.362, 9.98, 6.468], [8.335, 0.04, 6.192], [10.143, 5.045, 6.082], [8.237, 3.056, 12.347], [5.351, 8.254, 6.036], [7.389, 5.334, 10.694], [1.631, 2.677, 12.223], [2.798, 0.661, 8.295], [1.937, 5.275, 12.416], [7.825, 9.88, 11.304], [4.708, 10.017, 14.841], [9.176, 7.733, 5.88], [5.084, 4.227, 6.822], [10.095, 8.07, 7.177], [2.203, 3.553, 6.414], [0.196, 9.522, 7.533], [6.27, 3.27, 6.254], [4.989, 9.603, 8.247], [1.758, 1.522, 17.722], [9.394, 0.018, 7.447], [8.463, 2.482, 10.84], [4.828, 3.796, 10.008], [2.123, 1.965, 6.109], [3.421, 8.468, 11.146], [6.869, 0.529, 11.899], [5.845, 4.94, 10.553], [6.756, 10.362, 6.531], [8.835, 9.25, 5.263], [3.645, 8.888, 12.72], [8.126, 8.921, 12.569], [10.26, 2.956, 8.904], [2.582, 0.539, 6.696], [6.294, 7.138, 6.754], [3.073, 9.888, 10.48], [7.734, 7.048, 6.073], [8.057, 4.664, 12.095], [8.286, 4.704, 9.514], [1.15, 6.203, 11.362], [10.358, 6.813, 12.141], [2.2, 7.418, 10.992], [0.934, 0.818, 10.573], [10.331, 5.324, 7.685], [5.436, 2.394, 10.637], [0.773, 5.243, 10.079], [8.714, 3.133, 9.367], [6.865, 4.499, 16.998], [3.7, 4.014, 6.006], [5.813, 8.612, 9.273], [10.225, 0.619, 15.394], [1.894, 7.36, 21.23], [5.391, 0.676, 22.758], [0.143, 0.99, 20.932], [5.39, 3.484, 22.696], [8.761, 1.999, 19.073], [8.894, 2.109, 21.225], [7.047, 3.402, 15.294], [2.778, 0.353, 17.195], [1.891, 0.677, 22.753], [7.284, 3.262, 18.573], [2.12, 5.007, 18.966], [5.395, 8.737, 22.704], [5.394, 7.361, 21.235], [5.371, 7.327, 19.102], [1.8, 7.664, 19.057], [3.644, 10.025, 22.329], [2.87, 2.74, 16.984], [0.145, 10.027, 22.328], [7.795, 2.156, 16.645], [3.643, 0.991, 20.938], [8.894, 5.924, 22.755], [5.389, 5.923, 22.758], [7.147, 8.769, 20.753], [3.464, 3.989, 15.339], [0.143, 6.243, 20.936], [0.735, 1.981, 13.802], [7.356, 7.394, 16.942], [1.892, 5.923, 22.751], [3.643, 6.244, 20.935], [1.89, 3.484, 22.691], [7.143, 6.244, 20.943], [9.306, 2.684, 13.46], [3.637, 3.513, 20.741], [0.141, 4.773, 22.32], [9.426, 7.804, 14.737], [0.143, 8.764, 20.75], [8.774, 9.751, 17.904], [9.373, 1.036, 17.356], [3.639, 4.774, 22.322], [5.392, 2.109, 21.229], [5.934, 9.949, 17.856], [6.727, 2.702, 13.01], [7.144, 10.027, 22.334], [5.401, 2.65, 19.017], [1.892, 2.108, 21.222], [4.341, 9.805, 16.759], [1.896, 8.735, 22.699], [8.892, 3.485, 22.694], [0.138, 3.515, 20.737], [3.616, 3.592, 18.619], [8.484, 5.824, 16.852], [0.137, 8.752, 18.563], [5.185, 3.034, 15.442], [7.141, 3.518, 20.743], [7.143, 0.994, 20.944], [8.895, 8.736, 22.707], [8.738, 4.694, 18.669], [0.693, 8.655, 16.508], [7.141, 4.774, 22.327], [7.129, 8.518, 18.517], [3.542, 6.773, 18.374], [10.469, 5.607, 17.107], [8.898, 0.678, 22.755], [0.288, 4.297, 18.532], [0.605, 0.284, 18.238], [2.089, 2.226, 19.173], [7.594, 6.849, 11.087], [9.026, 7.572, 19.102], [3.652, 8.767, 20.748], [0.39, 2.555, 17.365], [8.894, 7.363, 21.235], [0.444, 9.273, 14.655], [9.257, 10.388, 10.731], [10.43, 0.24, 11.332], [5.035, 6.478, 14.264], [1.622, 3.299, 14.86], [8.176, 5.114, 14.91], [3.666, 8.001, 16.898], [4.005, 5.981, 14.783], [2.255, 0.223, 14.114], [4.035, 5.084, 17.317], [8.382, 6.913, 13.131], [6.098, 6.912, 13.752]]}, "structure_after_r2SCAN": {"cell_angstrom": [10.5, 10.5, 28.0], "elements": "O O O O O Si O Si O O O O Si O Si O Si O Si O O O O Si O Si Si Si O Si O O O Si O Si Si O Si Si O O Si O O Si O Si O O O O O O O Si Si O O O O Si O O O O O O Si O O Si O Hf O O O O Hf Hf O O Hf O O Hf O O Hf O Hf O O O O O Hf O Hf O O O O O O O Hf O O O Hf Hf Hf O O Hf O Hf Hf O O O Hf Hf Hf O O O O O O Hf Hf Hf O O Hf O O O O O O Hf Pa O B B O O O O O O Pa O", "tags": "000101110101011001100000000101101110000000101101110011000101111110111101122221211211221121212222121122221221211221121212221111222112111211111212111111111111", "positions_angstrom": [[1.98, 3.914, 8.002], [7.871, 2.614, 8.12], [5.545, 5.747, 6.624], [4.902, 8.096, 10.437], [4.013, 0.08, 6.044], [5.887, 1.739, 11.928], [3.45, 4.015, 10.62], [2.84, 3.918, 12.132], [9.98, 6.447, 5.242], [0.256, 0.204, 12.651], [4.756, 4.007, 8.392], [4.504, 1.127, 12.474], [0.583, 4.335, 8.731], [7.166, 9.397, 9.888], [3.948, 10.468, 13.454], [0.914, 9.46, 8.981], [7.845, 2.907, 6.505], [4.054, 3.794, 13.174], [1.957, 0.061, 9.544], [8.814, 4.104, 5.984], [8.344, 1.584, 5.669], [6.611, 7.559, 8.301], [1.002, 4.284, 5.588], [5.262, 9.753, 6.66], [1.362, 9.98, 6.468], [8.335, 0.04, 6.192], [10.143, 5.045, 6.082], [8.331, 3.13, 12.326], [5.351, 8.254, 6.036], [7.44, 5.418, 10.693], [1.749, 2.725, 12.17], [2.798, 0.661, 8.295], [2.031, 5.308, 12.394], [7.908, 9.915, 11.213], [5.041, 10.211, 14.595], [9.176, 7.733, 5.88], [5.084, 4.227, 6.822], [10.095, 8.07, 7.177], [2.203, 3.553, 6.414], [0.196, 9.522, 7.533], [6.27, 3.27, 6.254], [4.989, 9.603, 8.247], [2.333, 1.668, 17.531], [9.394, 0.018, 7.447], [8.608, 2.518, 10.859], [4.91, 3.89, 9.987], [2.123, 1.965, 6.109], [3.497, 8.517, 11.142], [6.894, 0.527, 11.748], [5.88, 5.087, 10.519], [6.756, 10.362, 6.531], [8.835, 9.25, 5.263], [3.629, 8.994, 12.726], [8.152, 8.964, 12.492], [10.26, 2.956, 8.904], [2.582, 0.539, 6.696], [6.294, 7.138, 6.754], [3.066, 9.897, 10.466], [7.734, 7.048, 6.073], [8.091, 4.738, 12.106], [8.292, 4.708, 9.519], [1.265, 6.22, 11.312], [10.486, 6.883, 12.054], [2.356, 7.394, 10.934], [0.989, 0.928, 10.494], [10.331, 5.324, 7.685], [5.61, 2.513, 10.529], [0.824, 5.247, 10.065], [8.722, 3.145, 9.358], [7.525, 4.816, 16.927], [3.7, 4.014, 6.006], [5.89, 8.664, 9.26], [10.601, 0.731, 15.264], [2.518, 7.531, 21.014], [6.016, 0.848, 22.542], [0.768, 1.161, 20.716], [6.015, 3.655, 22.48], [9.393, 2.222, 18.901], [9.519, 2.281, 21.009], [7.637, 3.769, 15.216], [3.423, 0.52, 17.105], [2.516, 0.848, 22.537], [7.908, 3.485, 18.415], [2.732, 5.165, 18.77], [6.019, 8.908, 22.488], [6.019, 7.532, 21.019], [5.995, 7.515, 18.892], [2.411, 7.841, 18.844], [4.269, 10.197, 22.114], [3.439, 2.89, 16.759], [0.77, 10.199, 22.112], [8.361, 2.43, 16.515], [4.267, 1.162, 20.722], [9.518, 6.096, 22.539], [6.013, 6.094, 22.542], [7.772, 8.94, 20.537], [3.854, 4.167, 15.154], [0.768, 6.414, 20.72], [0.912, 2.182, 13.836], [7.954, 7.704, 16.71], [2.516, 6.095, 22.535], [4.267, 6.415, 20.719], [2.514, 3.655, 22.475], [7.767, 6.416, 20.727], [9.373, 2.899, 13.532], [4.261, 3.685, 20.525], [0.765, 4.944, 22.104], [9.786, 8.127, 14.501], [0.767, 8.935, 20.534], [9.357, 9.98, 17.931], [9.91, 1.217, 17.218], [4.264, 4.945, 22.106], [6.016, 2.28, 21.013], [6.531, 10.176, 17.583], [6.86, 2.688, 12.906], [7.769, 10.198, 22.118], [6.023, 2.838, 18.799], [2.516, 2.28, 21.006], [4.91, 9.959, 16.541], [2.521, 8.906, 22.483], [9.516, 3.656, 22.478], [0.763, 3.686, 20.521], [4.234, 3.748, 18.401], [9.145, 6.149, 16.928], [0.745, 8.913, 18.362], [5.749, 3.56, 15.227], [7.766, 3.689, 20.527], [7.768, 1.166, 20.728], [9.519, 8.907, 22.491], [9.409, 4.883, 18.59], [1.154, 8.771, 16.326], [7.766, 4.946, 22.111], [7.688, 8.764, 18.305], [4.156, 6.942, 18.188], [11.101, 5.696, 16.896], [9.522, 0.849, 22.539], [0.923, 4.415, 18.362], [1.198, 0.444, 18.015], [2.665, 2.428, 18.956], [7.74, 6.915, 11.066], [9.644, 7.62, 18.765], [4.276, 8.938, 20.532], [0.961, 2.68, 17.16], [9.519, 7.534, 21.019], [0.856, 9.393, 14.455], [9.354, 10.458, 10.725], [10.526, 0.352, 11.294], [5.18, 6.636, 14.206], [1.94, 3.471, 14.753], [8.721, 5.514, 14.818], [4.277, 8.147, 16.686], [4.064, 6.192, 14.577], [2.507, 0.461, 14.083], [4.626, 5.268, 17.136], [8.576, 7.027, 13.118], [6.319, 6.968, 13.802]]}, "run_times": ["melt and quench of 2 cells with the learned potential PET-MAD, 64 runs (156 atoms): 2,902 to 4,770 s each on 4 vCPUs (AMD EPYC).", "r²SCAN relaxation, 127 runs (156 atoms): 248 to 3,036 s each on 16 vCPUs (AMD EPYC, Intel Xeon).", "HSE06 single point, 4 runs (156 atoms): 382 to 562 s each on 16 vCPUs (AMD EPYC)."]}